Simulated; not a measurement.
{"formula": "ReSeS", "space_group": "P-1", "property": "band gap", "method": {"name": "HSE06, without phonons or spin–orbit coupling, but for the values that name the coupling", "program": "dft", "known_error": "In our tests on 150 semiconductors to which it gave 1 to 4 eV, HSE06 missed the measured gap by 0.3 eV on average, and was up to about 1 eV too narrow in ionic ones."}, "notes": ["HSE06's band edges were sought on its k-mesh, at points where the ground state's bands lie at or near their edges, and where its own levels pointed to a narrower gap. So a place that symmetry doesn't fix is usually taken from those bands, and is only rough.", "The change that spin–orbit coupling makes to the gap is from HSE06 made self-consistent with it.", "In our tests on 16 gaps under 4 eV, HSE06 with the coupling was 0.2 eV narrower than measured on average, and it can be 1 eV narrower in an ionic crystal.", "Coordinates of k are in the reciprocal axes of the conventional cell."], "values": {"band_gap_eV": 1.61, "gap_type": "indirect, but nearly direct", "valence_top_at": "near k = (0.03, 0.12, −0.22)", "conduction_bottom_at": "zone-boundary point k = (0, 0, 0.5)", "least_direct_gap_eV": 1.64, "least_direct_gap_at": "near k = (0.01, −0.11, 0.24)", "band_gap_with_spin_orbit_eV": 1.47, "least_direct_gap_with_spin_orbit_eV": 1.48}, "measured": ["Measured on ReSeS (alloy, P-1): optical gap 1.39 eV (exciton peak in optical absorption)."], "structure": {"cell": {"a": 6.484, "b": 6.645, "c": 6.549, "alpha": 90.24, "beta": 104.97, "gamma": 118.58}, "sites": [["Re", "2i", 0.0105, 0.2066, 0.0027], ["Re", "2i", 0.4358, 0.182, 0.0085], ["Se", "2i", 0.2526, 0.6278, 0.207], ["Se", "2i", 0.2745, 0.3972, 0.7686], ["S", "2i", 0.2332, 0.8553, 0.755], ["S", "2i", 0.2396, 0.1032, 0.2775]], "relaxed_in": "r²SCAN+rVV10", "starting_structure": "a calculated one from the Open Quantum Materials Database"}, "ground_state": {"method": "r²SCAN+rVV10", "program": "dft", "energy_above_hull_meV_per_atom": 0, "band_gap_eV": 1.15, "band_gap_with_spin_orbit_eV": 1.04, "magnetic_order": "none"}, "run_times": {"this_property": ["HSE06 single point with band energies, 2 runs (12 atoms): 10 s (18 k-points, bands at 4 k-points) and 64 s (80 k-points, bands at 8 k-points) on 16 vCPUs.", "HSE06+SOC single point with band energies (12 atoms, 18 k-points, bands at 4 k-points): 2.7 min on 16 vCPUs (Intel Xeon).", "Together these used 63 vCPU-minutes."]}}